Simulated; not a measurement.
{"film": "amorphous Ga–Zn oxide (Ga:Zn = 1:2)", "defect": "one added H", "method": "Plane-wave PAW DFT in VASP 6.6.1, with the potentials In_d, Ga_d_GW, Zn, O and H, at 450 eV, in a periodic amorphous cell of about 72 metal atoms, made self-consistent at the one k-point (¼, ¼, ¼). Each run begins with a rough one in PBEsol, which in a charged cell gives a BRMIX warning, as it starts from neutral atoms. Every run is a single point at a structure that r²SCAN relaxed in our DFT code, in a cell that a learned potential had quenched. A defect's structure is a minimum from a search about one site. It needn't be the lowest there, nor its charge the stable one. The cell has one defect for about 100 O, and a uniform background cancels any charge. Its O are matched to the perfect film's by the least movement, which also names any vacant site, and a distance from the defect is from the nearest of that site and its H. The O K edge is the absorption of X-rays by one O's 1s electron, in the dipole approximation, as the mean of three polarisations. The cell is made self-consistent, without spin, with a whole 1s electron or half of one taken from that O and from the cell, in the meta-GGA r²SCAN or LAK. With that density held, the empty levels are found at four special k-points. A line's energy is its level, plus the cost in total energy of the whole hole in the same functional, plus one constant for each method, which puts crystalline ZnO's highest peak at 537.6 eV, the median of seven published spectra, which span 1.1 eV. Lines are Gaussians, 1 eV wide at half height, and there are no vibrations or excitations of a second electron. Everything is for 528 to 548 eV. The edge is where the cross-section first reaches 0.25 Mb, the mean energy is weighted by it, and a peak is a maximum that stands out by 3% of the highest. An initial-state shift is the depth of r²SCAN's 1s level with no hole, less the mean in the perfect cell. For that, the levels of the half of the atoms that lie furthest from the defect are aligned with the perfect cell's. The O is the hydroxyl's, or at a vacancy the one within 4 Å whose level the vacancy changes most, up or down. It's compared with the O at the same site of the perfect film. A film's spectrum would be the mean over all its O. The initial-state shifts aren't corrected for the charged defect's periodic images or background. In, Ga and Zn count as bonded to O within 2.65, 2.35 and 2.5 Å, and to H within 2.45, 2.2 and 2.25, and H to O within 1.3.", "film's_making": "The film is modelled by 7 cubic, periodic and stoichiometric cells of 156 atoms, with no surface and no hydrogen of their own. A learned potential cooled each from a melt, at 30 K/ps from 1,900 to 700 K, at no pressure. Most compositions were cooled more slowly, but those like this one then tend to crystallise. 1 more of this film's cells was dropped for beginning to crystallise. r²SCAN relaxed the cells to zero pressure, though a cube keeps a shear stress of about 1 GPa, and aged them: it put a vacancy (neutral, and +2) or a proton at each O, or a hydride beside each metal atom, relaxed, undid that and relaxed again, and kept any form that was over 0.04 eV lower with no O–O or metal–metal bond. A wider search can still find lower ones. A sputtered or ALD film isn't made so, and its structure may differ.", "known_errors": "At three sites in r²SCAN with a whole hole, a 3×3×3 mesh in place of the four k-points changed the cross-section by 1% on average, and moved the edge and peaks by at most 0.1 eV, though a faint peak can come or go. No larger cell was tried, and no second code has repeated a spectrum.", "lab_check": "Six measured peaks of crystalline β-Ga₂O₃, In₂O₃ and Mg(OH)₂ were compared with our nearest ones. On the scale that we had fixed beforehand, from the highest peaks of ZnO and MgO, r²SCAN's with a whole hole were 1.0 eV off on average, or 30% of the peaks' spacing, which misses our bar of 15%. That matched different peaks of MgO, so after seeing the spectra we set the scale here on ZnO alone. On it the miss is 0.5 eV (15%) with a whole hole in either functional, which is no fresh test. Half a hole does as well on the oxides, but gives no separate first peak in the hydroxide. The heights weren't checked, and we found no measured spectrum of a film like these or of a defect.", "series": "O K edges: added H atoms in amorphous Ga–Zn oxide (Ga:Zn = 1:2)", "cell": {"name": "cell 1, site 123", "atoms_with_no_defect": "Ga24 Zn48 O84", "side_Å": 12.56, "film's_density_g/cm³": 5.14}, "charge": "+1", "hydrogen_is": "a hydroxyl", "atoms_within_4_Å_of_the_defect_or_described_below,_by_their_numbers_in_this_cell,_xyz_in_Å": "H 156: 0.00 0.00 0.00; O 86: 0.33 0.72 -0.56; O 93: -1.40 -1.87 -0.11; Zn 66: 1.03 -0.61 -2.18; Zn 37: -0.13 2.33 1.02; Zn 61: 2.21 1.55 -0.37; O 102: -1.58 1.28 1.94; Zn 59: -2.21 -0.94 -1.61; O 116: 1.61 -2.15 -1.12; O 123: -0.64 -1.62 -2.56; Zn 69: 2.80 -1.42 0.30; Ga 15: -0.16 -2.92 -1.22; O 147: -0.88 -1.51 2.76; O 129: -3.06 0.61 -0.98; Zn 65: -1.97 2.10 -1.56; Ga 3: -2.16 -2.05 1.55; O 79: 1.89 2.55 1.26; Zn 32: -3.27 0.62 0.98; O 92: 3.56 0.20 -0.38; O 128: -1.75 3.24 0.12; O 126: 2.23 -2.18 2.03; Ga 13: 0.88 -1.67 3.21; Ga 17: -1.21 0.38 3.54; O 81: 0.78 0.16 3.70; O 80: -0.61 3.00 -2.48; O 115: 1.56 0.45 -3.61", "about_this_form": ["The film doesn't go back once this defect is undone, so its changes include a lasting rearrangement."], "O": "atom 86", "is": "a hydroxyl's O", "neighbours_(and_how_many_O_each_metal_has)": "Zn at 2.06 Å (4 O), Zn at 2.21 Å (4 O), Zn at 2.30 Å (5 O); H at 0.973 Å", "from_the_defect_Å": 0.97, "in_the_perfect_film": "Zn at 1.93 Å (4 O), Zn at 2.01 Å (4 O), Zn at 2.03 Å (4 O), Zn at 2.27 Å (4 O)", "moved_from_there_Å": 0.05, "initial-state_shift_in_r²SCAN_eV": 0.62, "of_which_the_change_from_the_perfect_film_eV": 0.97, "absorption_in_the_perfect_film": {"cross-section_in_Mb_at_every_0.5_eV_from_528_eV": {"r²SCAN, whole hole": "0.00 0.00 0.00 0.00 0.00 0.02 0.06 0.18 0.40 0.65 0.86 1.03 1.06 0.99 0.88 0.80 0.79 0.83 0.88 0.84 0.73 0.62 0.58 0.51 0.40 0.34 0.32 0.30 0.29 0.28 0.28 0.30 0.30 0.31 0.31 0.30 0.31 0.37 0.42 0.46 0.48", "r²SCAN, half a hole": "0.00 0.00 0.00 0.00 0.02 0.05 0.13 0.25 0.40 0.57 0.80 0.97 1.05 1.06 0.96 0.88 0.88 1.00 1.15 1.13 0.99 0.93 0.84 0.66 0.53 0.47 0.44 0.40 0.36 0.35 0.35 0.34 0.35 0.36 0.34 0.33 0.37 0.42 0.47 0.51 0.51", "LAK, whole hole": "0.00 0.00 0.00 0.00 0.00 0.02 0.08 0.22 0.44 0.66 0.88 1.04 1.07 0.95 0.80 0.73 0.74 0.80 0.85 0.81 0.70 0.61 0.57 0.49 0.39 0.34 0.32 0.30 0.29 0.27 0.28 0.29 0.28 0.30 0.31 0.30 0.32 0.37 0.42 0.46 0.47"}, "peaks_in_eV_(and_Mb)": {"r²SCAN, whole hole": "533.8 (1.06), 537.0 (0.88)", "r²SCAN, half a hole": "534.3 (1.08), 537.2 (1.17)", "LAK, whole hole": "533.8 (1.08), 537.0 (0.85)"}, "edge_eV": {"r²SCAN, whole hole": 531.68, "r²SCAN, half a hole": 531.5, "LAK, whole hole": 531.58}, "mean_energy_eV": {"r²SCAN, whole hole": 538.13, "r²SCAN, half a hole": 538.31, "LAK, whole hole": 538.09}}, "absorption_with_the_defect": {"cross-section_in_Mb_at_every_0.5_eV_from_528_eV": {"r²SCAN, whole hole": "0.00 0.00 0.00 0.00 0.00 0.00 0.00 0.00 0.03 0.09 0.17 0.34 0.59 0.93 1.38 1.61 1.42 1.07 0.88 0.96 1.02 0.91 0.76 0.67 0.59 0.56 0.58 0.54 0.40 0.30 0.28 0.26 0.24 0.23 0.26 0.28 0.31 0.34 0.36 0.37 0.37", "r²SCAN, half a hole": "0.00 0.00 0.00 0.00 0.00 0.00 0.00 0.01 0.03 0.08 0.16 0.28 0.43 0.66 0.88 1.02 1.15 1.07 0.97 1.09 1.31 1.37 1.23 1.01 0.87 0.87 0.89 0.74 0.53 0.44 0.39 0.33 0.29 0.30 0.30 0.32 0.36 0.39 0.42 0.42 0.41", "LAK, whole hole": "0.00 0.00 0.00 0.00 0.00 0.00 0.00 0.01 0.04 0.12 0.21 0.37 0.62 0.99 1.44 1.58 1.33 0.99 0.84 0.90 0.97 0.88 0.74 0.65 0.59 0.56 0.56 0.54 0.42 0.31 0.27 0.26 0.24 0.23 0.25 0.27 0.29 0.32 0.34 0.36 0.36"}, "peaks_in_eV_(and_Mb)": {"r²SCAN, whole hole": "535.5 (1.61), 537.9 (1.02)", "r²SCAN, half a hole": "536.1 (1.16), 538.3 (1.38), 540.8 (0.90)", "LAK, whole hole": "535.4 (1.59), 538.0 (0.97)"}, "edge_eV": {"r²SCAN, whole hole": 533.27, "r²SCAN, half a hole": 533.39, "LAK, whole hole": 533.17}, "mean_energy_eV": {"r²SCAN, whole hole": 538.66, "r²SCAN, half a hole": 539.31, "LAK, whole hole": 538.59}}, "change_from_the_perfect_film_eV": {"edge": {"r²SCAN, whole hole": 1.59, "r²SCAN, half a hole": 1.88, "LAK, whole hole": 1.59}, "mean energy": {"r²SCAN, whole hole": 0.53, "r²SCAN, half a hole": 1.01, "LAK, whole hole": 0.5}}, "run_times": ["r²SCAN ground state, with core levels and field gradients, in VASP, 2 runs (156 to 157 atoms): 294 to 458 s each on 16 vCPUs (AMD EPYC, Intel Xeon).", "r²SCAN single point with a core hole, and its absorption at that density, in VASP, 2 runs (156 to 157 atoms): 1,326 to 3,663 s each on 16 vCPUs (AMD EPYC, Intel Xeon).", "r²SCAN single point with half a core hole, and its absorption at that density, in VASP, 2 runs (156 to 157 atoms): 1,224 to 1,341 s each on 16 vCPUs (AMD EPYC, Intel Xeon).", "LAK single point with a core hole, and its absorption at that density, in VASP, 2 runs (156 to 157 atoms): 1,580 to 1,625 s each on 16 vCPUs (AMD EPYC, Intel Xeon).", "LAK ground state, with core levels and field gradients, in VASP, 2 runs (156 to 157 atoms): 547 to 1,001 s each on 16 vCPUs (AMD EPYC)."]}